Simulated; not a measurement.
{"formula": "Sn(NH2)2F2", "space_group": "C2/m", "property": "effective masses", "method": {"name": "r²SCAN+rVV10 without spin–orbit coupling or phonons, as the bare bands' conductivity masses, averaged over each edge's carriers at 300 K", "program": "The DFT code and BoltzTraP2 26.3.1", "known_error": "In our tests against HSE06 with spin–orbit coupling, r²SCAN's mean masses were 8% off for the electrons of 12 semiconductors and 13% off for the holes of nine, which were mostly too light."}, "notes": ["A carrier's mass is the harmonic mean over directions.", "The distance to the next band is the least at one k-point, among the states within 0.1 eV of the edge.", "Values are capped at 50 mₑ. A heavier mass is only rough, and the interpolation's noise can make it far too light.", "Coordinates of k are in the reciprocal axes of the conventional cell.", "The remaining notes are on the crystal's structure and ground state.", "The gap in r²SCAN+rVV10 is typically 20 to 30% too narrow, by our tests."], "values": {"electron_mass_mₑ": 0.41, "electron_masses_by_direction_mₑ": {"along b": 0.29, "at 21° from the normal to the bc plane": 0.47, "at 21° from c": 0.58}, "electron_density_of_states_mass_mₑ": 0.43, "effective_density_of_conduction_states_at_300_K_per_cm3": 7e+18, "conduction_bottom_at": "Γ", "distance_to_the_next_conduction_band_eV": 2.81, "hole_mass_mₑ": 1.1, "hole_masses_by_direction_mₑ": {"along b": 0.4, "at 36° from the normal to the bc plane": 11, "at 36° from c": "over 50"}, "hole_density_of_states_mass_mₑ": 4.7, "effective_density_of_valence_states_at_300_K_per_cm3": 2.6e+20, "valence_top_at": "zone-boundary point k = (1, 0, 0)", "distance_to_the_next_valence_band_eV": 1.15}, "structure": {"cell": {"a": 10.676, "b": 3.265, "c": 4.974, "beta": 107.35}, "sites": [["Sn", "2a", 0, 0, 0], ["N", "4i", 0.3891, 0, 0.7629], ["H", "4i", 0.294, 0, 0.7696], ["H", "4i", 0.3872, 0, 0.5567], ["F", "4i", 0.1195, 0, 0.7548]], "relaxed_in": "r²SCAN+rVV10", "starting_structure": "a measured one, of the deuterated compound, from the Crystallography Open Database"}, "ground_state": {"method": "r²SCAN+rVV10", "program": "dft", "energy_above_hull_meV_per_atom": 0, "magnetic_order": "none"}, "notes_on_the_results": {"notes": ["Holes, whose edge lies at the zone-boundary point k = (1, 0, 0): 0.40 mₑ along b, 11.0 at 36° from the normal to the bc plane and 120 at 36° from c, with a harmonic mean of 1.14. Their density-of-states mass, with all bands and valleys, is 4.74 mₑ. At the edge's own wavevector, the next band lies 1.20 eV lower. Among the states within 0.1 eV of the edge, that vertical distance falls to about 1.15 eV."]}, "run_times": {"this_property": ["r²SCAN+rVV10 single point with band energies, 5 runs (9 atoms, 120 k-points): from 3 s (bands at 298 k-points) to 7 s (bands at 320 k-points) on 16 vCPUs (AMD EPYC), summing to 24 s.", "BoltzTraP2, band interpolation and Boltzmann transport (9 atoms, 2 bands, 706 irreducible k-points): 14 s on 4 vCPUs (AMD EPYC).", "Together these used 7.3 vCPU-minutes."]}}